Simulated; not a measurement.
{"formula": "Sr3Zn2Bi4", "space_group": "C2/m", "property": "plasma frequency and Fermi velocity", "method": {"name": "r²SCAN+rVV10", "program": "The DFT code and BoltzTraP2 26.3.1", "known_error": "In our tests on 28 metals, its plasma frequencies missed the measured ones by 13% in the median and were mostly too high, most of all in the magnets Fe and FeSn, at 1.7 and 2.6 times the measured."}, "notes": ["BoltzTraP2 interpolated the bands from 1528 irreducible k-points. The sums over the Fermi surface are at 300 K, without spin–orbit coupling. The plasma frequency is Drude's, unscreened. All electrons are taken to have one mean free path λ, which isn't calculated. Correlations that make electrons heavier are left out."], "structure": {"cell": {"a": 13.69, "b": 4.574, "c": 9.971, "beta": 115.48}, "sites": [["Sr", "2a", 0, 0, 0], ["Sr", "4i", 0.3704, 0, 0.307], ["Zn", "4i", 0.3072, 0, 0.6413], ["Bi", "4i", 0.0886, 0, 0.3953], ["Bi", "4i", 0.3005, 0, 0.9142]], "relaxed_in": "r²SCAN+rVV10", "starting_structure": "a calculated one from the Alexandria database"}, "values": {"plasma_frequency_eV": 2.66, "rms_fermi_velocity_1e5_m_per_s": 4.28, "resistivity_times_mean_free_path_1e-16_ohm_m2": 33.7, "lowest_plasma_frequency_eV": 1.09, "highest_plasma_frequency_eV": 3.44, "resistivity_times_mean_free_path_along_best_axis_1e-16_ohm_m2": 22.2, "resistivity_times_mean_free_path_along_worst_axis_1e-16_ohm_m2": 134}, "ground_state": {"method": "r²SCAN+rVV10", "program": "dft", "energy_above_hull_meV_per_atom": 94, "magnetic_order": "none"}, "notes_on_the_results": {"notes": ["The plasma frequency is 3.44 eV at 12° from [10−1], 2.88 along b and 1.09 at 7° from [101], with a root mean square of 2.66. On their own k-mesh, these sums have 0.46 states per eV and atom at the Fermi level.", "The resistivity times λ is 22.2 × 10⁻¹⁶ Ω m² at 9° from [10−1], 27.6 along b and 134 at 10° from [101], with a harmonic mean of 33.7.", "The remaining notes are on the crystal's structure and ground state.", "Another structure of this formula, one from Alexandria in space group C2/m too but with its atoms arranged differently, lies 69 meV per atom below the crystal."]}, "run_times": {"this_property": ["r²SCAN+rVV10 single point with band energies, 7 runs (9 atoms, 189 k-points): from 12 s (bands at 85 k-points) to 45 s (bands at 1,528 k-points) on 16 vCPUs (Intel Xeon), summing to 3.0 min.", "BoltzTraP2, band interpolation and Boltzmann transport, 4 runs (9 atoms, 4 bands): from 2 s (85 irreducible k-points) to 9 s (1,528 irreducible k-points) on 4 vCPUs (AMD EPYC), summing to 16 s.", "Together these used 50 vCPU-minutes."]}}